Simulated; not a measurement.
{"formula": "LaFeO3", "space_group": "Pnma", "property": "dielectric response", "method": {"name": "r²SCAN+U (U = 2.5 eV on Fe) finite displacements for the vibrations and the Born charges, by forces and Berry phases, and HSE06 perturbation theory for the electronic permittivity, at 0 K, in its magnetic order", "program": "dft", "known_error": "In our tests of this method on magnetic insulators in which HSE06 gave a value, most of them with a U, the electronic permittivity was typically 5% from the measured one (12 crystals, whose mean errors reached 10%), and the static one typically 7% (15, many measured at room temperature, whose mean errors reached 21%)."}, "notes": ["Perturbation theory here doesn't take r²SCAN with spin, so the electronic permittivity is HSE06's, on the same structure.", "The indices and the reflectance, at normal incidence, hold well below the gap and above the vibrations, and the polarisability is by Clausius and Mossotti's relation. A single permittivity is a mean over directions, and the single index and the reflectance follow from the mean electronic permittivity. The principal indices are listed lowest first, and the birefringence is their spread.", "Tensors have x along a and y in the plane of a and b, and a Born tensor is that of the atom at its site's listed position, with a row for each direction of the field. An element's sites are numbered in the structure's order.", "The listed frequencies are harmonic, at Γ and transverse, with each degenerate set given once. Stability away from Γ wasn't calculated.", "The remaining notes are on the crystal's structure and ground state.", "In our tests on oxides, the gap in r²SCAN with a U missed measured ones by 0.5 eV on average, and was about as often too wide as too narrow.", "r²SCAN+U can choose the wrong magnetic order, or give one to a crystal that really has none."], "values": {"static_permittivity": 32.0, "electronic_permittivity": 5.23, "ionic_permittivity": 26.7, "refractive_index": 2.29, "principal_refractive_indices": [2.274, 2.282, 2.305], "birefringence": 0.031, "reflectance_below_the_gap": 0.153, "electronic_polarisability_Å3_per_formula_unit": 8.53, "static_permittivity_tensor": [[33.5, 0, 0], [0, 31.2, 0], [0, 0, 31.2]], "electronic_permittivity_tensor": [[5.21, 0, 0], [0, 5.17, 0], [0, 0, 5.31]], "born_charges_e": [{"site": "La", "mean": 4.27, "tensor": [[4.21, 0, 0.18], [0, 4.13, 0], [0.29, 0, 4.48]]}, {"site": "Fe", "mean": 4.0, "tensor": [[3.96, -0.11, 0.04], [-0.03, 4.01, 0.05], [0.09, 0.1, 4.04]]}, {"site": "O1", "mean": -2.77, "tensor": [[-2.24, 0, -0.2], [0, -3.38, 0], [-0.19, 0, -2.68]]}, {"site": "O2", "mean": -2.75, "tensor": [[-2.97, 0.11, 0.49], [0.15, -2.37, 0.01], [0.48, -0.01, -2.92]]}], "infrared_active_frequencies_cm-1": [107, 111, 156, 156, 164, 168, 233, 240, 256, 260, 266, 284, 294, 301, 310, 310, 322, 343, 391, 413, 499, 503, 517, 524, 544], "permittivity_that_each_adds": [0.15, 0.48, 4.47, 4.26, 3.57, 0.0, 0.27, 0.16, 1.92, 2.76, 2.67, 1.87, 0.91, 0.08, 0.03, 0.58, 1.77, 0.05, 0.05, 0.0, 0.08, 0.01, 0.21, 0.23, 0.16], "other_optical_frequencies_cm-1": [84, 85, 103, 129, 136, 140, 142, 166, 168, 171, 181, 202, 250, 273, 303, 304, 307, 310, 329, 335, 406, 416, 421, 426, 428, 438, 490, 492, 522, 593, 638, 666], "highest_polar_longitudinal_frequency_cm-1": 650}, "measured": ["The measured highest Raman-active phonon that isn't an LO mode is 642 cm⁻¹, at 80 K, by Raman scattering, on a powder (Weber et al., arXiv:1609.07987, 2016).", "A measured frequency includes anharmonicity, which a harmonic one leaves out, and a mode that the measurement doesn't see can lie higher.", "Measured: highest zone-centre phonon 641.9 cm⁻¹ (powder, 80 K, Raman)."], "structure": {"cell": {"a": 5.588, "b": 7.869, "c": 5.557}, "sites": [["La", "4c", 0.0328, 0.25, 0.4928], ["Fe", "4a", 0, 0, 0], ["O", "4c", 0.4838, 0.25, 0.5769], ["O", "8d", 0.2154, 0.541, 0.716]], "relaxed_in": "r²SCAN+U (U = 2.5 eV on Fe)", "starting_structure": "a measured one from the Crystallography Open Database"}, "ground_state": {"method": "r²SCAN+U", "program": "dft", "energy_above_hull_meV_per_atom": 0, "magnetic_order": "antiferromagnetic"}, "notes_on_the_results": {"notes": ["Of the 26.7 that the ions add to the mean permittivity, 4.47 comes from the vibration at 156 cm⁻¹ (kinetic energy 42% La, 34% O and 24% Fe), 4.26 from that at 156 cm⁻¹ (42% O, 37% La and 21% Fe) and 3.57 from that at 164 cm⁻¹ (39% La, 34% O and 27% Fe). The lowest vibration that adds 0.1 or more is at 107 cm⁻¹ (85% La and 13% Fe), and adds 0.15. The polar vibrations' mean frequency, weighted by what each adds and taken over inverse squares, is 193 cm⁻¹.", "The lowest optical vibration's kinetic energy is 93% La, and the highest one's 100% O.", "The structure's symmetry forbids piezoelectricity.", "For comparison, the crystal was relaxed again and calculated wholly in PBEsol, with a U of 3.5 eV on Fe. Its volume there is 1.5% smaller. That gives a mean electronic permittivity of 6.75 and a static one of 34.9, with the lowest vibration at 81 cm⁻¹. That relaxation, and any run in PBEsol with phonons or Berry phases, count in this record's times, but not in its values."]}, "run_times": {"this_property": ["r²SCAN+U finite-difference Γ-point phonons with their ground state (20 atoms, 72 k-points, spin-polarised): 10 min on 16 vCPUs (AMD EPYC).", "r²SCAN+U single point with Berry-phase polarisation, 18 runs (20 atoms, 144 k-points, spin-polarised): 77 s to 2.9 min each on 16 vCPUs, summing to 39 min.", "HSE06 single point (20 atoms, 24 k-points, spin-polarised): 35 s on 16 vCPUs (AMD EPYC).", "HSE06 DFPT permittivity and Born charges with their ground state (20 atoms, 24 k-points, spin-polarised): 12 min on 32 vCPUs (AMD EPYC).", "PBEsol+U single point (20 atoms, 36 k-points, spin-polarised): 14 s on 4 vCPUs (AMD EPYC).", "PBEsol+U single point (20 atoms, 150 k-points, spin-polarised): 13 s on 16 vCPUs (AMD EPYC).", "PBEsol+U relaxation (20 atoms, 36 k-points, spin-polarised, 6 steps): 11 s on 16 vCPUs (AMD EPYC).", "PBEsol+U single point with band energies, 3 runs (20 atoms, 150 k-points, spin-polarised): from 12 s (bands at 10 k-points) to 22 s (bands at 94 k-points) on 16 vCPUs (AMD EPYC), summing to 49 s.", "PBEsol+U DFPT Γ-point phonons, permittivity and Born charges with their ground state (20 atoms, 72 k-points, 288-point k-mesh for the field's response in a reduced basis, spin-polarised): 20 min on 16 vCPUs (AMD EPYC).", "Together these used 25 vCPU-hours."]}}